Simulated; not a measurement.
{"formula": "InSI", "space_group": "P2_1/c", "property": "orbital make-up of the electronic states", "method": {"name": "r²SCAN+rVV10, with Löwdin's projections of the states", "program": "our DFT code", "known_error": "In our tests on 61 crystals, our DFT code and VASP agreed within 0.05 eV on a centre and 1 point on a share nine times in ten, but another choice of orbitals often changes a share by 10 to 60% of itself, and typically moves a centre by 0.1 eV, or by 0.3 for an early metal's d and 0.7 for a metal's p."}, "notes": ["Our DFT code projects the states on free atoms' orbitals, made orthogonal by Löwdin's method, and our own script averages over energy, so counts and shares are approximate.", "A shell's centre is the mean energy of the middle 80% of its filled states, over all its element's atoms, and its marks are the means around their 10% and 90% points. Its count includes its share of the bonds, so a formally empty shell has one too.", "Energies are from the valence-band top, and states are counted down to −17 eV. A shell may have gaps between its marks, so its centre is a mean and needn't be a level. Weight in a distant band can pull a mark far out, and the centre too.", "The shares of the highest filled and the lowest empty state are means over any states that are degenerate with them. Those within 0.3 eV can differ, since a flatter band nearby can outweigh that state.", "The rest of the states lies in shells that aren't named, such as most elements' outer s, or in no orbital, as between the atoms.", "These states are calculated without spin–orbit coupling, which would split I 5p and In 5p.", "The remaining notes are on the crystal's structure and ground state.", "The gap in r²SCAN+rVV10 is typically 20 to 30% too narrow, by our tests.", "With spin–orbit coupling a gap in r²SCAN+rVV10 is usually too narrow, so it needn't be nearer the real one than the gap without."], "values": {"filled_shells": {"In 5s": {"electrons_per_atom": 1.0, "centre_eV": -5.65, "lower_mark_eV": -12.3, "upper_mark_eV": -3.6}, "In 5p": {"electrons_per_atom": 1.5, "centre_eV": null, "lower_mark_eV": null, "upper_mark_eV": -1.3}, "S 3p": {"electrons_per_atom": 4.6, "centre_eV": -2.1, "lower_mark_eV": null, "upper_mark_eV": -0.4}, "I 5p": {"electrons_per_atom": 5.2, "centre_eV": -1.25, "lower_mark_eV": -3.3, "upper_mark_eV": -0.2}}, "shares_within_0.3_eV_of_the_valence_band_top_percent": {"I 5p": 71, "S 3p": 26, "In 5p": 1, "the rest": 2}, "shares_within_0.3_eV_of_the_conduction_band_bottom_percent": {"In 5s": 45, "S 3p": 25, "I 5p": 17, "In 5p": 4, "the rest": 9}, "shares_of_the_highest_filled_state_percent": {"I 5p": 77, "S 3p": 20, "In 5p": 1, "the rest": 2}, "shares_of_the_lowest_empty_state_percent": {"In 5s": 51, "S 3p": 21, "I 5p": 12, "In 5p": 1, "the rest": 15}}, "structure": {"cell": {"a": 7.727, "b": 7.28, "c": 7.476, "beta": 114.25}, "sites": [["In", "4e", 0.0756, 0.1686, 0.3688], ["S", "4e", 0.1357, 0.6671, 0.9322], ["I", "4e", 0.3564, 0.1253, 0.146]], "relaxed_in": "r²SCAN+rVV10", "starting_structure": "a calculated one, made by putting other elements into a structure from the Materials Project or the Crystallography Open Database and relaxing it with the learned potential PET-OMat"}, "ground_state": {"method": "r²SCAN+rVV10", "program": "our DFT code", "energy_above_hull_meV_per_atom": 25, "magnetic_order": "none"}, "notes_on_the_results": {"notes": ["Part of In 5p lies far down, among the s bands, which pull its lower mark down to −12.1 eV, and can pull its centre too, which comes out at −5.19 eV, so neither is given as a value.", "Part of S 3p lies far down, among the s bands, which pull its lower mark down to −4.8 eV, so that isn't given as a value."]}, "run_times": {"this_property": ["Our DFT code, r²SCAN+rVV10 single point with density of states (12 atoms, 4×4×4 k-mesh, 8×8×8 k-mesh for the density of states): 36 s on 16 vCPUs (AMD EPYC)."]}}